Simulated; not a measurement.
{"formula": "Cs2NaAlH6", "space_group": "R-3m", "property": "spin–orbit splittings at the band edges", "method": {"name": "r²SCAN with spin–orbit coupling", "program": "dft", "known_error": "In our tests on 11 semiconductors with no atom heavier than tellurium, r²SCAN's split-off energies were typically 5% under the measured ones (in Carrier and Wei, arXiv:cond-mat/0403409), while its gaps are usually too narrow, and its spin splittings have had only one test against measurement (Sakano et al., arXiv:1205.3005)."}, "notes": ["The bands, and so the gap, were made self-consistent with spin–orbit coupling, with no atom moved.", "The crystal has an inversion, which with time reversal keeps every level twofold, so no band's spins are split.", "Coordinates of k are in the reciprocal axes of the conventional cell.", "The remaining notes are on the crystal's structure and ground state.", "The gap in r²SCAN is typically 20 to 30% too narrow, by our tests."], "caution": "The crystal's structure or ground state is in some doubt; see the notes after the results.", "values": {"r²SCAN_gap_without_the_coupling_eV": 3.12, "r²SCAN_gap_with_the_coupling_eV": 3.12, "valence_top_at": "zone-boundary point k = (0, 0.5, 1)", "conduction_bottom_at": "Γ", "valence_spin_splitting_meV": 0, "valence_spin_splitting_coefficient_α_eV_Å": 0, "conduction_spin_splitting_meV": 0, "conduction_spin_splitting_coefficient_α_eV_Å": 0}, "structure": {"cell": {"a": 6.147, "c": 29.805}, "sites": [["Cs", "6c", 0, 0, 0.1285], ["Cs", "6c", 0, 0, 0.2838], ["Na", "6c", 0, 0, 0.4042], ["Al", "3a", 0, 0, 0], ["Al", "3b", 0, 0, 0.5], ["H", "18h", 0.1342, 0.8658, 0.4649], ["H", "18h", 0.1383, 0.8617, 0.034]], "relaxed_in": "r²SCAN", "starting_structure": "a guess, made by putting other elements into another crystal's structure, and relaxing or resizing it with learned potentials"}, "ground_state": {"method": "r²SCAN", "program": "dft", "energy_above_hull_meV_per_atom": 0, "magnetic_order": "none"}, "notes_on_the_results": {"notes": ["Without the coupling, neither edge is a threefold level that lies clear of the other bands, so no split-off energy is given.", "The remaining notes are on the crystal's structure and ground state.", "Learned potentials relaxed some other structures of this formula and put them higher, and DFT didn't calculate them, so one may still be lower."]}, "run_times": {"this_property": ["r²SCAN+SOC single point with band energies (20 atoms, 32 k-points, with a search for the band edges over many further k-points): 7 s on 16 vCPUs (Intel Xeon)."]}}